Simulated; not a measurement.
{"formula": "Mg3PdCu2In3", "space_group": "P-62m", "property": "relaxed structure and formation energy", "method": {"name": "r²SCAN", "program": "dft", "known_error": "On alloys and other crystals with few anions or none in our tests, it missed measured formation enthalpies by 0.05 eV per atom and volumes by 1.5% on average. Its competing phases and elements may have used any of our builds. Put on one zero, their energies agreed within 0.13 meV per atom in nine of ten, but about one magnetic run in fifty ended in another state."}, "notes": ["A learned potential took the relaxation's first steps, and DFT finished it. No distortion of lower symmetry was looked for, except any that an order of spins or orbitals brings, so the crystal may be unstable against one.", "The hull is built from a list of measured and predicted phases of these elements, in the same method. Most of those were relaxed by a learned potential and then loosely by DFT, which in a few left the potential's cell as it was.", "In our tests the cohesive energies of 22 transition metals missed by 0.4 eV per atom on average, and a compound carries its elements' errors in proportion.", "The states at the Fermi level are averaged over about 0.1 eV.", "Our list of phases has no other structure of this formula, so none was compared."], "values": {"formation_energy_eV_per_atom": -0.212, "energy_above_hull_meV_per_atom": 65, "cohesive_energy_eV_per_atom": 2.9, "band_gap_eV": 0.0, "states_at_fermi_level_per_eV_per_atom": 0.32, "unenhanced_sommerfeld_coefficient_mJ_per_K2_per_mol_of_atoms": 0.75, "density_g_per_cm3": 6.61, "volume_Å3_per_atom": 18.18, "magnetic_order": "none", "dimensions_of_bonding": 3, "is_polar": false, "nearest_neighbours_Å": {"Mg–Pd": 2.67, "Mg–Cu": 2.79, "Cu–In": 2.89}, "neighbours": {"Mg": "2 Pd at 2.67 Å, 2 Cu at 2.79 Å, 6 In at 3.07 Å and 2 Mg at 3.20 Å [anticuboctahedron]", "Pd": "6 Mg at 2.67 Å and 3 In at 2.92 Å", "Cu": "3 Mg at 2.79 Å, 6 In at 2.89 Å and 2 Cu at 3.20 Å", "In": "4 Cu at 2.89 Å, 1 Pd at 2.92 Å, 6 Mg at 3.07 Å and 2 In at 3.20 Å"}, "shortest_distances_of_other_pairs_Å": {"Pd–Pd": 3.2}, "lowest_mixture_of_other_formulas": [{"formula": "Mg5Pd2In4", "space_group": "Pbam", "share_of_atoms": 0.55, "formation_energy_eV_per_atom": -0.38, "structure_is_from": "Alexandria"}, {"formula": "MgCu2In2", "space_group": "P-3m1", "share_of_atoms": 0.222, "formation_energy_eV_per_atom": -0.12, "structure_is_by_analogy": true}, {"formula": "MgCu4In", "space_group": "F-43m", "share_of_atoms": 0.2, "formation_energy_eV_per_atom": -0.121, "structure_is_from": "the Materials Project"}, {"formula": "MgPd2In2", "space_group": "P-3m1", "share_of_atoms": 0.028, "formation_energy_eV_per_atom": -0.617, "structure_is_from": "Alexandria"}], "energy_above_that_mixture_meV_per_atom": 65}, "structure": {"cell": {"a": 7.681, "c": 3.201}, "sites": [["Mg", "3f", 0.279, 0, 0], ["Pd", "1b", 0, 0, 0.5], ["Cu", "2c", "1/3", "2/3", 0], ["In", "3g", 0.6202, 0, 0.5]], "relaxed_in": "r²SCAN", "before_relaxation": {"source": "a calculated one from the Alexandria database", "space_group": "P-62m", "cell": {"a": 7.762, "c": 3.256}, "sites": [["Mg", "3f", 0.2768, 0, 0], ["Pd", "1b", 0, 0, 0.5], ["Cu", "2c", "1/3", "2/3", 0], ["In", "3g", 0.6198, 0, 0.5]]}}, "notes_on_the_results": {"notes": ["The formation energy is relative to hcp Mg, fcc Pd (ferromagnetic in r²SCAN, unlike the real metal; the moments lower that metal by about 10 meV per Pd atom), fcc Cu and tetragonal In.", "No lower state came from starting with parallel or opposed spins."]}, "run_times": {"relaxation_and_ground_state": ["The learned potential PET-MAD, first guess at the structure, which DFT may not use (9 atoms): 23 s on 4 vCPUs (AMD EPYC).", "r²SCAN single point, 11 runs: from 10 s (9 atoms, 300 k-points, light settings) to 49 s (18 atoms, 150 k-points, spin-polarised, light settings) on 4 vCPUs (AMD EPYC), summing to 4.0 min.", "r²SCAN single point (18 atoms, 198 k-points, spin-polarised, light settings): 27 s on 16 vCPUs (AMD EPYC).", "r²SCAN relaxation (9 atoms, 300 k-points, 7 steps): 27 s on 4 vCPUs (AMD EPYC).", "r²SCAN relaxation (9 atoms, 784 k-points, 5 steps): 16 s on 16 vCPUs (AMD EPYC).", "r²SCAN single point with band energies (9 atoms, 300 k-points, bands at 144 k-points): 16 s on 16 vCPUs (AMD EPYC).", "Together these used 35 vCPU-minutes."]}}